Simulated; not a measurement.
{"formula": "LaVO2(IO3)4·H2O", "space_group": "P2_1", "property": "effective masses", "method": {"name": "r²SCAN without spin–orbit coupling or phonons, as the bare bands' conductivity masses, averaged over each edge's carriers at 300 K", "program": "The DFT code and BoltzTraP2 26.3.1"}, "notes": ["A carrier's mass is the harmonic mean over directions.", "The distance to the next band is the least at one k-point, among the states within 0.1 eV of the edge.", "A density-of-states mass gives the effective density of states at 300 K, and can lie under the conductivity mass where a band isn't parabolic.", "Values are capped at 50 mₑ. A heavier mass is only rough, and the interpolation's noise can make it far too light.", "Coordinates of k are in the reciprocal axes of the conventional cell.", "The remaining notes are on the crystal's structure and ground state.", "In our tests on thirteen oxides of pentavalent V, the gap in r²SCAN was from 13% narrower than the measured one to 30% wider, and more often wider."], "caution": "Some of these results are doubtful; see the notes after them.", "values": {"electron_mass_mₑ": 15, "electron_masses_by_direction_mₑ": {"along b": 7.4, "at 10° from [101]": 19, "at 10° from [10−1]": "over 50"}, "electron_density_of_states_mass_mₑ": 13, "effective_density_of_conduction_states_at_300_K_per_cm3": 1.1e+21, "conduction_bottom_at": "near k = (0.29, 0, −0.21)", "distance_to_the_next_conduction_band_eV": 0.0, "hole_mass_mₑ": 15, "hole_masses_by_direction_mₑ": {"at 11° from the normal to the bc plane": 12, "at 11° from c": 16, "along b": 22}, "hole_density_of_states_mass_mₑ": 9.1, "effective_density_of_valence_states_at_300_K_per_cm3": 6.9e+20, "valence_top_at": "zone-boundary point k = (0.5, 0, −0.5)", "distance_to_the_next_valence_band_eV": 0.0}, "structure": {"cell": {"a": 7.077, "b": 14.275, "c": 7.18, "beta": 116.73}, "sites": [["La", "2a", 0.0845, 0.0002, 0.4328], ["V", "2a", 0.4174, 0.3281, 0.2074], ["H", "2a", 0.2599, 0.7278, 0.3958], ["H", "2a", 0.0559, 0.722, 0.1839], ["I", "2a", 0.165, 0.8712, 0.9619], ["I", "2a", 0.2491, 0.2527, 0.6843], ["I", "2a", 0.2565, 0.5522, 0.14], ["I", "2a", 0.4672, 0.0962, 0.2361], ["O", "2a", 0.0445, 0.5964, 0.9036], ["O", "2a", 0.0539, 0.3434, 0.5727], ["O", "2a", 0.0749, 0.1553, 0.5682], ["O", "2a", 0.0947, 0.9718, 0.7897], ["O", "2a", 0.2446, 0.9345, 0.2029], ["O", "2a", 0.2111, 0.7201, 0.2458], ["O", "2a", 0.2298, 0.2462, 0.933], ["O", "2a", 0.2281, 0.43, 0.0288], ["O", "2a", 0.2672, 0.2974, 0.3147], ["O", "2a", 0.2937, 0.5292, 0.6468], ["O", "2a", 0.4066, 0.9012, 0.6294], ["O", "2a", 0.4006, 0.0949, 0.4523], ["O", "2a", 0.406, 0.7142, 0.7051], ["O", "2a", 0.4319, 0.8459, 1.0021], ["O", "2a", 0.4815, 0.5932, 0.109]], "relaxed_in": "r²SCAN", "starting_structure": "a calculated one from the Materials Project"}, "ground_state": {"method": "r²SCAN", "program": "dft", "energy_above_hull_meV_per_atom": 0, "magnetic_order": "none"}, "notes_on_the_results": {"notes": ["The conduction band comes within 0.02 eV of its bottom at the zone-boundary point k = (0.5, 0, −0.5) too.", "Electrons, whose edge lies at a point near k = (0.29, 0, −0.21): 7.41 mₑ along b, 19.0 at 10° from [101] and 52 at 10° from [10−1], with a harmonic mean of 14.5. Their band comes within 0.02 eV of that edge at the zone-boundary point k = (0.5, 0, −0.5), where the gap counts as direct. Their density-of-states mass, with all bands and valleys, is 12.6 mₑ. At the edge's own wavevector, the next band lies 0.07 eV higher. Among the states within 0.1 eV of the edge, that vertical distance falls to zero.", "The interpolation failed our checks on a uniform k-mesh of 108 points, so these masses are from one of 256, with any finer points near the band edges.", "The remaining notes are on the crystal's structure and ground state.", "The crystal's relaxation moved far from the starting structure."], "on_the_method": {"known_error": "We have no test on bands as narrow as its electrons' and holes', whose masses depend strongly on the functional, and whose real carriers often hop as small polarons."}}, "run_times": {"this_property": ["r²SCAN single point with band energies, 11 runs (46 atoms, 18 k-points): from 8 s (bands at 1 k-point) to 7.4 min (bands at 320 k-points) on 16 vCPUs, summing to 36 min.", "BoltzTraP2, band interpolation and Boltzmann transport, 2 runs (46 atoms, 15 bands): 4 s (168 irreducible k-points) and 11 s (798 irreducible k-points) on 4 vCPUs.", "Together these used 9.5 vCPU-hours."]}}